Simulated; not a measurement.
{"formula": "CuInSe2", "space_group": "I-42d", "property": "surface energy and work function", "of": {"face": "(0 0 1)", "terminations": ["2 Se, with CuIn at 1.46 Å beneath it as cut", "CuIn, with 2 Se at 1.46 Å beneath it as cut"]}, "method": {"name": "r²SCAN on a slab", "program": "dft", "known_error": "In our r²SCAN tests, work functions were 0.2 eV too low on average and up to 0.7 (37 faces of 16 crystals), and five elements' mean surface energies within 21% of measurement; compounds' are untested."}, "notes": ["The surface stress is rough: in our test on one face of a metal, it went from 0.8 to 1.9 N/m with the mesh and the thickness.", "The cut breaks 5.9 Cu–Se (2.42 Å) and 5.9 In–Se (2.62 Å) bonds per nm², for the two new faces together.", "The slab's two sides differ, so its energy and stress are their means, and any pair of numbers is in the order of the terminations.", "The slab is bare and stoichiometric. A learned potential (PET-OMat) chose its cut and starting positions, from which r²SCAN relaxed it, with its middle held. A reconstruction may have been missed, and no other thickness was tried.", "The remaining notes are on the crystal's structure and ground state.", "r²SCAN puts Cu's and Ag's filled d levels too high, so such a compound's gap is typically 0.6 to 1.1 eV too narrow, and can close."], "caution": "Some of these results are doubtful; see the notes after them.", "values": {"mean_surface_energy_J_per_m2": 0.73, "work_function_eV": null, "mean_tensile_surface_stress_averaged_over_directions_N_per_m": 0.9, "outer_atoms_move_out_from_slab_middle_A": [{"Se": -0.08}, {"Cu": -1.14, "In": 0.24}]}, "structure": {"cell": {"a": 5.803, "c": 11.672}, "sites": [["Cu", "4a", 0, 0, 0], ["In", "4b", 0, 0, 0.5], ["Se", "8d", 0.2203, 0.25, 0.125]], "relaxed_in": "r²SCAN", "starting_structure": "a measured one from the Crystallography Open Database", "slab": {"atoms": 24, "thickness_A": 17.5, "surface_cell": {"a": 5.8, "b": 5.8, "gamma": 90.0}}}, "measured": ["The measured ionisation energy is 5.65 eV, on the (011) face, by photoelectron spectroscopy, on a cleaved single crystal (quoted by Hinuma et al., Physical Review B, 2012).", "A measured value depends on the face, and on how clean and flat the surface was."], "ground_state": {"method": "r²SCAN", "program": "dft", "energy_above_hull_meV_per_atom": 0, "magnetic_order": "none"}, "notes_on_the_results": {"notes": ["The crystal has next to no gap, but the slab has one of 0.65 eV, and its Fermi level is taken at the middle of that. So its levels are unreliable, and aren't given as values.", "Relaxing forms new Se–Se bonds of 2.47 Å.", "It moves In atoms by up to 1.6 Å, so the values are of a face that has rearranged, and may no longer end as it was cut.", "Another cut of this face gives 0.68 J/m², as the mean of its two sides."]}, "run_times": {"this_property": ["The learned potential PET-OMat, screening and relaxations of candidate slabs, 3 runs (at most 112 atoms): from 48 s (1 face) to 4.5 min (13 faces) on 16 vCPUs (AMD EPYC), summing to 6.4 min.", "r²SCAN relaxation in a fixed cell, 4 runs (cell with vacuum): from 4.8 min (24 atoms, 42 k-points, 6 steps) to 64 min (48 atoms, 25 k-points, 7 steps) on 16 vCPUs, summing to 86 min.", "r²SCAN single point, 5 runs: from 50 s (16 atoms, 588 k-points) to 6.4 min (48 atoms, 49 k-points, cell with vacuum) on 16 vCPUs, summing to 17 min.", "r²SCAN single point, 3 runs (8 atoms): from 59 s (1,024 k-points) to 2.7 min (1,040 k-points) on 4 vCPUs (AMD EPYC), summing to 5.2 min.", "r²SCAN single point with band energies, 4 runs (cell with vacuum): from 1.8 min (24 atoms, 64 k-points, bands at 20 k-points) to 11 min (48 atoms, 49 k-points, bands at 20 k-points) on 16 vCPUs (AMD EPYC), summing to 19 min.", "Together these used 34 vCPU-hours.", "These runs were for 4 cuts of its faces together."]}}